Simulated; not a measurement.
{"formula": "Y3Cu2Ge4", "space_group": "C2/m", "property": "electric field gradients and quadrupole couplings", "method": {"name": "r²SCAN", "program": "dft", "known_error": "In our tests on 74 crystals, 83 quadrupole couplings of various elements lay typically 10% from the measured ones, and within 25% four times in five, though small ones can be far off."}, "notes": ["The gradients are for atoms at rest. Vzz is the tensor's principal value of largest size. A coupling is the size of eQVzz/h, for the isotope's tabulated quadrupole moment Q (Stone, IAEA, INDC(NDS)-0833, 2021). A site's number counts its element's sites in the structure's order."], "caution": "Some of these results are doubtful; see the notes after them.", "values": {"sites": {"Y1": {"Vzz_1e21_V_per_m2": 2.59, "asymmetry": 0.44}, "Y2": {"Vzz_1e21_V_per_m2": -1.42, "asymmetry": 0.47}, "Cu": {"Vzz_1e21_V_per_m2": 2.94, "asymmetry": 0.51, "Vzz_axis": "at 87° to its shortest bond (to Ge)", "isotope": "63Cu", "quadrupole_coupling_size_MHz": 15.6, "highest_NQR_line_MHz": 8.15}, "Ge1": {"Vzz_1e21_V_per_m2": 8.28, "asymmetry": 0.41, "isotope": "73Ge", "quadrupole_coupling_size_MHz": 39.2, "highest_NQR_line_MHz": 6.45}, "Ge2": {"Vzz_1e21_V_per_m2": 10.2, "asymmetry": 0.43, "isotope": "73Ge", "quadrupole_coupling_size_MHz": 48.4, "highest_NQR_line_MHz": 7.94}}}, "structure": {"cell": {"a": 10.743, "b": 4.151, "c": 8.118, "beta": 101.91}, "sites": [["Y", "2a", 0, 0, 0], ["Y", "4i", 0.3388, 0, 0.3321], ["Cu", "4i", 0.3892, 0, 0.7157], ["Ge", "4i", 0.0626, 0, 0.3859], ["Ge", "4i", 0.2872, 0, 0.9402]], "relaxed_in": "r²SCAN", "starting_structure": "a calculated one from the Alexandria database"}, "ground_state": {"method": "r²SCAN", "program": "dft", "energy_above_hull_meV_per_atom": 0, "magnetic_order": "none"}, "notes_on_the_results": {"notes": ["By Löwdin's projections, Cu's d orbitals hold 9.70 electrons, and dxy + dx²−y² − (dxz + dyz)/2 − dz² is −0.07, with z along the axis of Vzz. These counts move charge from anions to cations, so they compare only between sites with like neighbours, and to about 0.03 electron. A positive imbalance makes Vzz more positive, but uneven p orbitals, which aren't counted, often outweigh it.", "At Y1, Y2, Ge1 and Ge2, a coarser mesh of k-points may change the gradient by up to a quarter, or by 0.04 × 10²¹ V/m² where it is small."]}, "run_times": {"this_property": ["r²SCAN single point with electric field gradients, 2 runs (9 atoms): 19 s (1,176 k-points) and 41 s (2,400 k-points) on 16 vCPUs (AMD EPYC).", "r²SCAN single point (9 atoms, 480 k-points): 16 s on 16 vCPUs (AMD EPYC).", "Together these used 20 vCPU-minutes."]}}